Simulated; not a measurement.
{"material": "amorphous Ta₈₆Zr₁₄ oxide", "family": "amorphous high-κ oxides", "design": {"base": "Ta", "second": "Zr", "second_percent": 14, "third": null, "third_percent": 0, "fourth": null, "fourth_percent": 0, "nitrogen": 0}, "nominal_atomic_percent": {"O": 70.85, "Ta": 25.07, "Zr": 4.08}, "method": "One cell of this glass, which learned potentials quenched from the melt and DFT then relaxed. One cell's values scatter about the glass's. Springs kept the hot anions from pairing. So fast a quench leaves more disorder than a real glass has, and the composition may really crystallise or unmix. VASP then calculated the cells in r²SCAN+rVV10 at one k-point, without spin. A cell counts as relaxed if no force is over 0.15 eV/Å. A learned potential proposes how the ions follow a strain or a field, and directions in which it slides are pinned. That can leave one cell's modulus a fifth too high. The moduli are Voigt's averages, an upper bound. Neighbours are counted within 1.32 times the cation's usual distance to its three nearest anions, and their means are over the cations. The mean bond length averages each kind of bond's median. The formation energy is from the elements' crystals and molecules, whose runs had their own cutoff and k-meshes, with no correction. The electrons' responses are plain r²SCAN's. The spectrum is of independent electrons on a finer mesh, with the empty bands raised by HSE06's shift. Tauc's line is fitted where α is 30,000 to 200,000 per cm, and no gap is given where it ends well below the cells' lowest transitions. The index is at 633 nm, from ε∞ in a finite field, with that spectrum's dispersion.", "check_against_measurements": {"summary": "Against measurements on dense films and bulk glasses of oxides and oxynitrides, this method's mean error, and its root-mean-square error in a change, were: density 1% low and 5% (45 cases); Young's modulus 18% low and 21% (29 cases); index 1% high and 3% (34 cases); dielectric constant κ 3% low and 37% (76 cases); Tauc gap 13% low and 23% (31 cases, and 1 with no value). Over amorphous materials of all sorts, they were 1% high and 2% for 50 bond lengths, and 1% high and 13% for 53 coordination numbers. No formation energy or thermal conductivity was compared.", "properties": {"density": {"bar": "met", "least_change_taken_as_resolved": "12%"}, "Young's modulus": {"bar": "missed, with an error in a change of 21% (23% among films), against a bar of 11% and 64% for predicting no change", "least_change_taken_as_resolved": "26%"}, "refractive index": {"bar": "missed, with an error in a change of 4.1% among films, against a bar of 3.5% and 19% for predicting no change", "least_change_taken_as_resolved": "7%"}, "dielectric constant κ": {"bar": "missed, with an error in a change of 37% (45% among films), against a bar of 15% and 90% for predicting no change", "least_change_taken_as_resolved": "57%"}, "Tauc gap": {"bar": "missed, with an error in a change of 23%, against a bar of 9% and 39% for predicting no change", "least_change_taken_as_resolved": "26%"}, "mean bond length": {"bar": "missed, with an error in a change of 2.7% among films, against a bar of 2% and 22% for predicting no change", "least_change_taken_as_resolved": "4%"}, "mean coordination number": {"bar": "missed, with an error in a change of 13% (15% among films), against a bar of 10% and 69% for predicting no change", "least_change_taken_as_resolved": "17%"}}}, "atoms_in_the_cell": {"O": 68, "Ta": 24, "Zr": 4}, "density_g_per_cm3": 7.334, "youngs_modulus_gpa": 101.368, "mean_coordination": 5.75, "mean_bond_length_angstrom": 1.98, "formation_energy_ev_per_atom": -3.103, "static_dielectric_constant": 18.013, "refractive_index": 2.111, "tauc_gap_ev": 4.744, "bulk_modulus_gpa": 69.916, "shear_modulus_gpa": 40.278, "electronic_dielectric_constant": 4.277, "hse06_gap_between_levels_at_gamma_ev": 4.762, "failures": [], "structure_from_the_learned_potential": {"cubic_cell_side_angstrom": 10.996, "positions_angstrom": {"O": [[0.506, 4.737, 2.104], [10.014, 2.122, 1.496], [4.343, 9.266, 3.977], [10.448, 0.909, 10.127], [10.475, 9.423, 0.29], [1.853, 2.482, 10.725], [0.874, 0.99, 7.762], [6.913, 6.88, 10.067], [3.864, 3.946, 1.997], [10.673, 4.045, 10.401], [4.193, 6.415, 1.29], [6.021, 9.065, 8.271], [5.021, 6.574, 3.826], [9.347, 9.653, 2.744], [4.376, 0.255, 7.368], [3.642, 3.084, 6.836], [8.078, 0.27, 0.931], [8.866, 7.295, 8.181], [8.209, 4.627, 7.146], [7.888, 4.662, 9.572], [0.463, 2.398, 3.694], [6.961, 6.365, 2.047], [7.375, 2.726, 5.742], [9.148, 4.734, 1.376], [0.026, 9.242, 8.535], [5.683, 6.024, 7.771], [5.962, 10.786, 10.381], [4.545, 8.35, 10.573], [1.321, 4.125, 8.311], [5.826, 0.649, 5.486], [5.961, 3.402, 7.865], [8.304, 9.239, 9.737], [1.884, 7.027, 4.687], [4.024, 4.389, 9.643], [2.098, 5.244, 0.095], [1.114, 7.332, 0.744], [7.098, 8.634, 3.673], [1.759, 9.352, 6.415], [10.944, 10.825, 4.946], [4.579, 2.146, 0.043], [2.467, 0.837, 5.237], [7.371, 2.278, 10.164], [7.015, 9.401, 5.957], [7.261, 0.947, 7.913], [9.749, 8.096, 5.307], [9.884, 5.124, 4.464], [7.71, 0.332, 3.847], [3.102, 5.688, 7.089], [7.155, 6.476, 5.593], [4.729, 2.333, 4.317], [4.408, 8.06, 6.084], [1.912, 9.55, 3.609], [7.115, 8.713, 0.928], [2.925, 0.756, 2.649], [6.506, 2.047, 2.156], [2.736, 9.075, 1.202], [10.877, 7.357, 3.044], [6.222, 4.429, 0.775], [2.675, 7.055, 9.276], [6.307, 4.255, 3.816], [8.544, 3.101, 3.641], [5.524, 10.628, 1.948], [0.396, 6.411, 6.677], [0.472, 0.044, 2.053], [0.144, 6.522, 9.465], [9.578, 2.645, 8.169], [9.37, 10.546, 6.797], [9.413, 6.843, 0.133]], "Ta": [[3.212, 3.594, 0.214], [10.87, 6.717, 4.82], [9.816, 8.227, 9.651], [5.945, 7.729, 4.944], [10.993, 5.536, 0.393], [6.651, 2.005, 4.099], [3.001, 7.248, 0.12], [10.129, 3.518, 2.688], [7.665, 5.66, 0.5], [1.194, 0.7, 3.774], [6.173, 10.636, 7.21], [2.811, 8.535, 5.142], [1.468, 5.951, 8.137], [6.242, 1.423, 0.382], [7.512, 6.023, 8.279], [9.98, 0.327, 0.75], [4.429, 4.57, 7.86], [3.759, 10.145, 2.403], [7.493, 9.868, 2.28], [5.325, 5.179, 2.382], [6.259, 8.917, 10.149], [4.057, 1.546, 5.905], [0.23, 10.441, 7.074], [7.733, 2.814, 8.342]], "Zr": [[8.825, 9.878, 4.983], [7.932, 4.571, 5.097], [0.558, 8.848, 1.98], [0.349, 2.543, 9.151]]}}, "structure_relaxed_by_dft": {"cubic_cell_side_angstrom": 10.948, "positions_angstrom": {"O": [[0.509, 4.719, 2.098], [9.962, 2.124, 1.48], [4.345, 9.196, 3.907], [10.383, 0.905, 10.037], [10.439, 9.394, 0.256], [1.82, 2.476, 10.722], [0.936, 1.007, 7.708], [6.882, 6.841, 9.988], [3.817, 3.926, 2.026], [10.617, 4.043, 10.325], [4.117, 6.422, 1.411], [6.012, 8.936, 8.22], [5.036, 6.534, 3.908], [9.34, 9.614, 2.692], [4.348, 0.27, 7.406], [3.55, 3.089, 6.781], [8.027, 0.254, 0.917], [8.843, 7.29, 8.112], [8.187, 4.587, 7.133], [7.827, 4.651, 9.502], [0.461, 2.394, 3.698], [6.928, 6.311, 2.063], [7.408, 2.676, 5.737], [9.103, 4.718, 1.36], [0.061, 9.218, 8.497], [5.618, 6.009, 7.711], [5.929, 10.747, 10.264], [4.55, 8.279, 10.586], [1.347, 4.118, 8.272], [5.816, 0.634, 5.517], [5.918, 3.374, 7.777], [8.261, 9.212, 9.69], [1.888, 6.946, 4.609], [4.012, 4.378, 9.605], [2.094, 5.243, 0.088], [1.071, 7.305, 0.746], [7.116, 8.564, 3.681], [1.736, 9.26, 6.344], [10.904, 10.759, 4.903], [4.542, 2.121, 0.045], [2.469, 0.773, 5.221], [7.351, 2.279, 10.137], [7.014, 9.365, 5.958], [7.244, 0.939, 7.91], [9.734, 8.073, 5.283], [9.857, 5.068, 4.43], [7.663, 0.302, 3.816], [3.087, 5.724, 7.04], [7.188, 6.471, 5.688], [4.703, 2.284, 4.304], [4.414, 8.118, 6.087], [1.915, 9.504, 3.557], [7.087, 8.622, 0.934], [2.925, 0.766, 2.626], [6.476, 2.056, 2.152], [2.678, 9.062, 1.141], [10.781, 7.299, 3.003], [6.116, 4.43, 0.762], [2.645, 7.085, 9.244], [6.263, 4.226, 3.864], [8.479, 3.078, 3.617], [5.517, 10.583, 1.896], [0.388, 6.383, 6.644], [0.471, 0.07, 2.023], [0.122, 6.513, 9.42], [9.549, 2.625, 8.107], [9.351, 10.539, 6.779], [9.344, 6.827, 0.133]], "Ta": [[3.201, 3.574, 0.232], [10.84, 6.675, 4.781], [9.789, 8.2, 9.591], [5.968, 7.725, 4.999], [10.915, 5.524, 0.396], [6.624, 1.983, 4.099], [2.962, 7.22, 0.144], [10.09, 3.507, 2.7], [7.603, 5.62, 0.477], [1.213, 0.696, 3.74], [6.139, 10.582, 7.238], [2.816, 8.466, 5.079], [1.472, 5.947, 8.105], [6.214, 1.405, 0.384], [7.458, 6.044, 8.184], [9.926, 0.348, 0.722], [4.383, 4.542, 7.808], [3.741, 10.094, 2.349], [7.465, 9.8, 2.269], [5.277, 5.17, 2.415], [6.246, 8.872, 10.102], [4.03, 1.525, 5.918], [0.265, 10.409, 7.032], [7.708, 2.828, 8.306]], "Zr": [[8.819, 9.848, 4.974], [7.912, 4.54, 5.092], [0.505, 8.821, 1.97], [0.356, 2.537, 9.1]]}}, "run_times": ["melt and quench on the learned potential PET-MAD-S 1.6 (with VASP's single points, to correct its pressure), 6 runs (96 to 103 atoms): 4,244 to 11,401 s each on 4 vCPUs (AMD EPYC, Intel Xeon).", "r²SCAN+rVV10 relaxation in VASP, 6 runs (96 to 103 atoms): 446 to 4,885 s each on 16 vCPUs (AMD EPYC).", "r²SCAN response to a field in VASP, 4 runs (96 to 103 atoms): 1,501 to 3,573 s each on 16 vCPUs (AMD EPYC, Intel Xeon).", "r²SCAN+rVV10 force constants in VASP, 4 runs (96 to 103 atoms): 532 to 1,486 s each on 16 vCPUs (AMD EPYC, Intel Xeon).", "r²SCAN+rVV10 elastic constants in VASP, 5 runs (96 to 103 atoms): 953 to 1,668 s each on 16 vCPUs (AMD EPYC).", "HSE06 levels in VASP, 4 runs (96 to 103 atoms): 275 to 493 s each on 16 vCPUs (AMD EPYC, Intel Xeon).", "r²SCAN optical spectrum in VASP, 4 runs (96 to 103 atoms): 546 to 1,001 s each on 16 vCPUs (AMD EPYC, Intel Xeon).", "r²SCAN response to a field in VASP (again, by damped steps, as the Born charges had missed their sum rule) (103 atoms): 3,042 s on 16 vCPUs (AMD EPYC).", "r²SCAN+rVV10 elastic constants in VASP, with no result: 953 s on 16 vCPUs (Intel Xeon)."]}